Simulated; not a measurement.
{"formula": "Al2Si2O7", "space_group": "C2/m", "property": "point defect", "of": {"defect": "Si on Al's site"}, "method": {"name": "r²SCAN supercell at one k-point, searched from several starting structures in PBEsol, corrected for its size, and set against HSE06's band edges", "program": "VASP 6.6.1, with our DFT code for the band edges and the permittivity, and pydefect 0.10.1 for the correction"}, "notes": ["Charges from +1 to −1 were calculated, in a supercell of 88 atoms whose images lie 9.7 Å apart. There, at one mean-value k-point, away from Γ, VASP relaxed eleven defect structures with PBEsol, and then, with r²SCAN, the best at each charge that the defect held. A relaxation stops, often at its first step in the second functional, once it is predicted to gain under 4 meV more in the first or 8 meV in the second, and that gain is counted. One that runs out of steps may have up to 50 meV left. The size correction (after Kumagai and Oba) uses a static permittivity of 7.7 to 18.7 by axis.", "Only the nearest neighbours are listed, so longer bonds may be left out.", "The remaining notes are on the crystal's structure and ground state.", "The gap in r²SCAN is typically 20 to 30% too narrow, by our tests."], "caution": "Some of these results are doubtful; see the notes after them.", "structure": {"cell": {"a": 6.014, "b": 7.963, "c": 4.63, "beta": 104.07}, "sites": [["Al", "4g", 0, 0.3137, 0], ["Si", "4i", 0.233, 0, 0.4004], ["O", "2c", 0, 0, 0.5], ["O", "4i", 0.413, 0, 0.7333], ["O", "8j", 0.2307, 0.1702, 0.2038]], "relaxed_in": "r²SCAN", "starting_structure": "a calculated one from the Open Quantum Materials Database"}, "values": {"stable_charges": null, "transition_levels": null, "formation_energy_with_fermi_level_at_valence_band_top_eV": null, "formation_energy_with_fermi_level_in_mid_gap_eV": null}, "ground_state": {"method": "r²SCAN", "program": "our DFT code", "energy_above_hull_meV_per_atom": 81, "magnetic_order": "none"}, "notes_on_the_results": {"notes": ["The band edges are HSE06's, by our DFT code, 7.3 eV apart. Aligned by the mean electrostatic potential, HSE06's valence-band top lies 0.89 eV below r²SCAN's, and its conduction-band bottom 0.18 eV above r²SCAN's, whose gap is 6.23 eV with the supercell's settings. Unless it is said below, a deep level stays put while those edges move, so its depth changes by that edge's shift.", "The defect's levels aren't settled, since the perfect crystal itself gains by the distortion that the defect sets off.", "What follows is what came out all the same, and none of it is settled. Started from the distortion around one of the defect's states, the perfect supercell falls by 0.20 eV in PBEsol, and each state's energy may hold a gain of that kind. As the Fermi level rises through the gap, the defect's charge goes from +1 to −1. (+1/−1) lies 5.57 eV above the valence-band top and 1.72 eV below the conduction-band bottom. It takes more than one electron at once (negative U), and there the charge 0 lies 0.40 eV higher.", "At a charge of +1, it has 6 O at 1.67 to 1.94 Å, where Al had 6 O at 1.87 to 2.07 Å. At a charge of −1, it has 3 O at 1.82 to 1.87 Å, where Al had 6 O at 1.87 to 2.07 Å (of which 3 O are now 2.41 to 3.00 Å away), and lies 0.5 Å off the site, and 8 O atoms have moved 0.6 to 0.7 Å off their sites.", "Formation energy, not settled: 0.36 eV with the Fermi level in mid-gap (−3.28 eV at the valence-band top and 0.57 eV at the conduction-band bottom), under the conditions of growth that favour the defect most, with chemical potentials, counted from the elements at 0 K, of 0.00 eV for Si and −1.50 eV for Al, in equilibrium with elemental Si, solid SiO₂ from the Materials Project and solid Al₂SiO₅ from the Materials Project. Under the conditions that favour it least, it costs 1.72 eV more. Where the energy is below zero, the defect would form until it had moved the Fermi level. These energies put the crystal 81 meV per atom above its competing phases of other formulas, so it is taken as level with them, which narrows the chemical potentials' range or fixes them.", "At a charge of −1 the defect can capture a hole from the valence-band top, which frees 5.18 eV. Its luminescence isn't settled, since its levels aren't, so these numbers are only for information. The atoms then move, by 2.4 amu^½ Å in mass-weighted distance, and give 1.72 eV to phonons, so the emission peaks at 3.45 eV. Of that relaxation, 0.52 eV is the correction for the cell's size, mostly for the ions' polarisation beyond it. The motion and its forces are only those within the cell. By the forces that set off that motion, the phonons' mean energy is 73 meV, and so the Huang–Rhys factor is 24. That makes the band 0.84 eV wide at half its height in the cold, and 0.89 eV at 300 K. The two states' parabolas cross 1.7 eV up, which is the classical barrier to capture without light. Any error in HSE06's gap passes into these energies. This capture is at the level (0/−1), 5.18 eV above the valence-band top and 2.12 eV below the conduction-band bottom. That isn't among the levels above, since the state at a charge of 0 misses being stable by 0.40 eV where it comes nearest. In that state, with one unpaired electron and 56% of the atoms' spin on one Si, it has 3 O at 1.73 to 1.75 Å, where Al had 6 O at 1.87 to 2.07 Å (of which 3 O are now 2.13 to 3.10 Å away), and lies 0.5 Å off the site, and 7 O atoms have moved 0.6 to 0.8 Å off their sites.", "At a charge of −1 at least one starting structure didn't settle, or rearranged the whole cell, and is left out.", "The remaining notes are on the crystal's structure and ground state.", "Another structure of this formula, one from the Materials Project in space group C2/c, lies 73 meV per atom below the crystal."], "on_the_method": {"known_error": "This sort of defect wasn't checked systematically, but donors' levels deeper than 0.1 eV were 0.4 eV from measured ones on average, and anion vacancies' 0.6 eV; formation energies were 0.5 eV off for Schottky and Frenkel pairs, nearly all in halides, and a like calculation of neutral oxygen vacancies was 0.8 eV off."}}, "run_times": {"this_property": ["Our DFT code, r²SCAN single point (11 atoms, 80 k-points): 5 s on 4 vCPUs (AMD EPYC).", "Our DFT code, HSE06 single point with band energies (11 atoms, 48 k-points, bands at 1 k-point): 17 s on 16 vCPUs (AMD EPYC).", "Our DFT code, r²SCAN single point with band energies (11 atoms, 192 k-points, bands at 4 k-points): 8 s on 4 vCPUs (AMD EPYC).", "Our DFT code, r²SCAN DFPT Γ-point phonons, permittivity and Born charges with their ground state (11 atoms, 80 k-points, further k-points of its own for the field's response): 12 s on 16 vCPUs (AMD EPYC).", "pydefect, finite-size charge corrections, 11 runs: 2 to 3 s each on 4 vCPUs (AMD EPYC), summing to 27 s.", "Its runs, timed or not, include those on the perfect crystal, and any on an element, but not those behind its hull of competing phases."]}}